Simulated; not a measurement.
{"formula": "MgMnF6", "space_group": "P-31c", "property": "magnetic ground state among collinear orders", "method": {"name": "r²SCAN+U (U = 1.7 eV on Mn)", "program": "dft", "known_error": "On oxides and halides with a U in our tests, it told rightly whether a magnet has a net moment or is an antiferromagnet in 158 of 184, missed measured ordered moments by 0.3 μB on average, and gave an order to 10 of 11 that really have none. Its competing phases and elements may have used any of our builds. Put on one zero, their energies agreed within 0.13 meV per atom in nine of ten, but about one magnetic run in fifty ended in another state."}, "notes": ["The moments are spins alone, and a site's is that within a sphere whose radius is about 0.4 of its atom's shortest bond.", "In our tests on five chlorides and bromides, the gap in r²SCAN with a U was up to 1.5 eV too narrow. We have tested no fluoride, whose gap may be several eV too narrow."], "caution": "Some of these results are doubtful; see the notes after them.", "structure": {"cell": {"a": 4.82, "c": 8.969}, "sites": [["Mg", "2c", "1/3", "2/3", 0.25], ["Mn", "2b", 0, 0, 0], ["F", "12i", 0.0226, 0.3165, 0.1172]], "relaxed_in": "r²SCAN+U (U = 1.7 eV on Mn)", "starting_structure": "a calculated one from the Alexandria database"}, "values": {"magnetic_order": "antiferromagnetic", "kind_of_order_is_decided_in_this_method": false, "net_moment_μB_per_formula_unit": 0.0, "site_moments_μB": {"Mn": [2.49, -2.49]}, "list_of_orders": [{"order": "the ground state's order (spins opposed in all of the Mn–Mn pairs at 4.48 Å and none at 4.82 Å)", "energy_meV_per_magnetic_atom": -0.4}, {"order": "spins opposed in half of the Mn–Mn pairs at 4.48 Å and none at 4.82 Å", "energy_meV_per_magnetic_atom": -0.2}, {"order": "spins opposed in all of the Mn–Mn pairs at 4.48 Å and 2/3 at 4.82 Å", "energy_meV_per_magnetic_atom": -0.2}, {"order": "parallel spins", "energy_meV_per_magnetic_atom": 0}]}, "ground_state": {"method": "r²SCAN+U", "program": "dft", "energy_above_hull_meV_per_atom": 12}, "notes_on_the_results": {"notes": ["By their coarse meshes of k-points, the list's energies can be several meV off.", "The lowest orders that were compared lie within 1 meV per magnetic atom of each other, so in this method the crystal would order only below about 10 K, if at all, unless other pairs of spins couple more strongly.", "The crystal lies 12 meV per atom above another structure of this formula, one from the Materials Project in space group R-3.", "The magnetic order is undecided, since the lowest states are too close to rank with confidence. One of them has a net moment of 3.0 μB per formula unit, and the values are for another. Spins are opposed in all of the Mn–Mn pairs at 4.48 Å and in none at 4.82 Å. The spins form alternating (001) layers, 4.5 Å apart.", "This is the lowest state found from eight collinear starts. The list's distances and energies, per Mn, are from rougher runs with fewer k-points, on the structure relaxed from parallel spins. With the full k-points, and relaxed only where that promised a gain, this state lies 0.4 meV per Mn below parallel spins. Relaxing this order promised next to no gain, so its structure is the one to which the parallel start relaxed. The gap depends on the order: in r²SCAN+U and on the same k-points, another state, with a net moment of 3.0 μB per formula unit, has a gap that is 0.30 eV narrower. The list leaves out further states, from 0.0 up."]}}